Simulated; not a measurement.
{"formula": "La3CuSiS7", "space_group": "P6_3", "property": "point defect", "of": {"defect": "interstitial H"}, "method": {"name": "r²SCAN supercell at one k-point, searched from several starting structures in PBEsol, corrected for its size, and set against HSE06's band edges", "program": "VASP 6.6.1, with our DFT code for the band edges and the permittivity, and pydefect 0.10.1 for the correction", "known_error": "Hydrogen's levels were 0.07 eV from measured ones on average in eight semiconductors; formation energies were 0.5 eV off for Schottky and Frenkel pairs, nearly all in halides, and a like calculation of neutral oxygen vacancies was 0.8 eV off."}, "notes": ["Charges from +1 to −1 were calculated, in a supercell of 48 atoms whose images lie 10.4 Å apart. There, at one mean-value k-point, away from Γ, VASP relaxed twelve defect structures with PBEsol, and then, with r²SCAN, the best at each charge that the defect held. A relaxation stops, often at its first step in the second functional, once it is predicted to gain under 4 meV more in the first or 8 meV in the second, and that gain is counted. One that runs out of steps may have up to 50 meV left. The size correction (after Kumagai and Oba) uses a static permittivity of 14.1 to 15.8 by axis.", "H₂ is taken as no richer than at 1000 K and 1 bar, and all else is at 0 K. Steam and hydrogen's other gaseous compounds are counted only as solids at 0 K, so in a crystal that hydrogen reduces easily the true formation energy is higher.", "Only its likeliest places were calculated, so a lower one may have been missed. Only the nearest neighbours are listed, so longer bonds may be left out. HSE06 often makes so wide a gap too narrow, by a few tenths of an eV or, in the widest, by over 2 eV, so levels may lie further from one edge or both than is given, and one just inside the true gap may be missed. The edges' error also passes into the formation energies of charged states, and of those with a shallow or localised carrier.", "The remaining notes are on the crystal's structure and ground state.", "r²SCAN puts Cu's and Ag's filled d levels too high, so such a compound's gap is typically 0.6 to 1.1 eV too narrow, and can close."], "caution": "Some of these results are doubtful; see the notes after them.", "values": {"host_band_gap_eV": 2.67, "stable_charges": [1, -1], "transition_levels": [{"charges": "+1/-1", "above_valence_band_eV": 1.49, "below_conduction_band_eV": 1.18}], "formation_energy_with_fermi_level_at_valence_band_top_eV": {"+1": 0.38, "0": 2.58, "-1": 3.37}, "formation_energy_with_fermi_level_in_mid_gap_eV": 1.72, "growth_for_these_energies": {"favours_the_defect": "most", "chemical_potentials_from_elements_at_0_K_eV": {"H": -0.71}, "in_equilibrium_with": ["H₂ gas at 1000 K and 1 bar"]}}, "structure": {"cell": {"a": 10.358, "c": 5.851}, "sites": [["La", "6c", 0.1233, 0.3568, 0], ["Cu", "2a", 0, 0, 0.0223], ["Si", "2b", "1/3", "2/3", 0.4138], ["S", "2b", "1/3", "2/3", 0.7732], ["S", "6c", 0.0843, 0.2466, 0.5135], ["S", "6c", 0.1161, 0.5899, 0.2752]], "relaxed_in": "r²SCAN", "starting_structure": "a calculated one from the Materials Project"}, "ground_state": {"method": "r²SCAN", "program": "our DFT code", "energy_above_hull_meV_per_atom": 0, "magnetic_order": "none"}, "notes_on_the_results": {"notes": ["Aligned by the mean electrostatic potential, HSE06's valence-band top lies 0.49 eV below r²SCAN's, and its conduction-band bottom 0.14 eV above r²SCAN's, whose gap is 2.04 eV with the supercell's settings. Unless it is said below, a deep level stays put while those edges move, so its depth changes by that edge's shift.", "The level (+1/−1) takes more than one electron at once (negative U), and there the charge 0 lies 0.70 eV higher.", "At a charge of +1, it has 1 S at 1.36 Å. At a charge of −1, it has 2 La at 2.18 Å and 1 S at 2.65 Å.", "Much of the conduction-band bottom lies on La, whose 4f levels r²SCAN misplaces, so the defect's levels are less sure than usual."]}, "run_times": {"this_property": ["Our DFT code, r²SCAN single point (24 atoms, 36 k-points): 25 s on 4 vCPUs (AMD EPYC).", "Our DFT code, HSE06 single point with band energies (24 atoms, 36 k-points, bands at 2 k-points): 3.6 min on 32 vCPUs (AMD EPYC).", "Our DFT code, r²SCAN single point with band energies (24 atoms, 45 k-points, bands at 4 k-points): 33 s on 4 vCPUs (AMD EPYC).", "Our DFT code, r²SCAN DFPT Γ-point phonons, permittivity and Born charges with their ground state (24 atoms, 45 k-points, further k-points of its own for the field's response): 2.7 min on 16 vCPUs (AMD EPYC).", "pydefect, finite-size charge corrections, 12 runs: 2 s each on 4 vCPUs (AMD EPYC), summing to 24 s.", "Its runs, timed or not, include those on the perfect crystal, and any on an element, but not those behind its hull of competing phases."]}}